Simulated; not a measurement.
{"formula": "HgCd3Se4", "space_group": "P-43m", "property": "point defect", "of": {"defect": "Cd on Hg's site"}, "method": {"name": "r²SCAN+rVV10 supercell at one k-point, searched from several starting structures in PBEsol, corrected for its size, and set against HSE06's band edges", "program": "VASP 6.6.1, with our DFT code for the band edges and the permittivity, and pydefect 0.10.1 for the correction"}, "notes": ["Charges from +2 to −2 were calculated, in a supercell of 48 atoms whose images lie 10.6 Å apart. There, at one mean-value k-point, away from Γ, VASP relaxed 16 defect structures with PBEsol, and then, with r²SCAN+rVV10, the best at each charge that the defect held. A relaxation stops, often at its first step in the second functional, once it is predicted to gain under 4 meV more in the first or 8 meV in the second, and that gain is counted. One that runs out of steps may have up to 50 meV left. The size correction (after Kumagai and Oba) uses a static permittivity of 13.1.", "An electron that might trap itself beside it wasn't sought. Only the nearest neighbours are listed, so longer bonds may be left out.", "The remaining notes are on the crystal's structure and ground state.", "Without spin–orbit coupling, a narrow gap in r²SCAN+rVV10 of a compound of Sb, Te, Hg or Tl can be too wide as well as too narrow.", "With spin–orbit coupling a gap in r²SCAN+rVV10 is usually too narrow, so it needn't be nearer the real one than the gap without."], "caution": "Some of these results are doubtful; see the notes after them.", "values": {"host_band_gap_eV": 1.07, "stable_charges": [0], "transition_levels": [], "formation_energy_with_fermi_level_at_valence_band_top_eV": {"0": -0.06}, "formation_energy_with_fermi_level_in_mid_gap_eV": -0.06, "growth_for_these_energies": {"favours_the_defect": "most", "chemical_potentials_from_elements_at_0_K_eV": {"Cd": -1.45, "Hg": -0.51}, "in_equilibrium_with": ["the phases into which the crystal would decompose, in its place", "solid CdSe from the Materials Project", "solid HgSe from the Materials Project"]}}, "structure": {"cell": {"a": 6.112}, "sites": [["Hg", "1a", 0, 0, 0], ["Cd", "3c", 0, 0.5, 0.5], ["Se", "4e", 0.2516, 0.2516, 0.2516]], "relaxed_in": "r²SCAN+rVV10", "starting_structure": "a calculated one from the Alexandria database"}, "ground_state": {"method": "r²SCAN+rVV10", "program": "our DFT code", "energy_above_hull_meV_per_atom": 9, "magnetic_order": "none"}, "notes_on_the_results": {"notes": ["Aligned by the mean electrostatic potential, HSE06's valence-band top lies 0.26 eV below r²SCAN+rVV10's, and its conduction-band bottom 0.26 eV above r²SCAN+rVV10's, whose gap is 0.55 eV with the supercell's settings. These values leave out spin–orbit coupling, which narrows the ground state's gap by 0.11 eV. Unless it is said below, a deep level stays put while those edges move, so its depth changes by that edge's shift.", "The defect is neutral at every Fermi level, with no level in the gap.", "At a charge of 0, it has 4 Se at 2.64 Å, where Hg had 4 Se at 2.66 Å.", "These energies put the crystal 9 meV per atom above its competing phases of other formulas, which is within the functional's error, so it is taken as level with them, which narrows the chemical potentials' range or fixes them.", "With the Fermi level at the valence-band top, the formation energy is 1.19 eV at a charge of +2. By these runs that charge is never stable, and in a larger cell the defect may not keep it.", "When neutral it costs about nothing, so it mixes freely with the host."], "on_the_method": {"known_error": "This sort of defect wasn't checked systematically, but donors' levels deeper than 0.1 eV were 0.4 eV from measured ones on average, and anion vacancies' 0.6 eV; formation energies were 0.5 eV off for Schottky and Frenkel pairs, nearly all in halides, and a like calculation of neutral oxygen vacancies was 0.8 eV off."}}, "run_times": {"this_property": ["Our DFT code, r²SCAN single point, 2 runs (8 atoms): 7 s (54 k-points) and 10 s (256 k-points) on 4 vCPUs (AMD EPYC).", "Our DFT code, r²SCAN single point with band energies, 2 runs (8 atoms, 5×5×5 k-mesh): 6 s (bands at 2 k-points) and 14 s (bands at 36 k-points) on 4 vCPUs (AMD EPYC).", "Our DFT code, HSE06 single point (8 atoms, 5×5×5 k-mesh): 26 s on 16 vCPUs (AMD EPYC).", "Our DFT code, r²SCAN single point with band energies (8 atoms, 5×5×5 k-mesh, bands at 4 k-points): 6 s on 4 vCPUs (Intel Xeon 6975P-C).", "Our DFT code, r²SCAN DFPT Γ-point phonons, permittivity and Born charges with their ground state (8 atoms, 256 k-points, further k-points of its own for the field's response): 2.3 min on 4 vCPUs (AMD EPYC 9R45).", "pydefect, finite-size charge corrections, 13 runs: 2 to 4 s each on 4 vCPUs (Intel Xeon), summing to 39 s.", "Its runs, timed or not, include those on the perfect crystal, and any on an element, but not those behind its hull of competing phases."]}}